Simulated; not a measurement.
{"formula": "MgAu3Zn", "space_group": "P2_1/m", "property": "optical response and colour of a metal", "method": {"name": "r²SCAN", "program": "dft", "known_error": "In our tests on 21 metals, its reflectance near 633 nm missed the measured one by 4 percentage points in the median, but by 19 to 28 in copper, TiN and AuAl₂, and in an earlier test by 38 in VN."}, "notes": ["The spectrum is that of independent particles, without local fields or spin–orbit coupling. The free electrons' damping isn't calculated, but taken as 0.1 eV. The transitions between bands are smeared by 0.1 eV, and their lifetimes, which would smooth peaks and dips, are left out.", "A reflectance is a flat surface's at normal incidence, and the colour is that of its mirror reflection in daylight. They and ε are means over polarisations. The film is free-standing and has that mean ε, and the sunlight is AM1.5G. The sphere is far smaller than the wavelength, and a value for a range is a mean over photon energy.", "r²SCAN puts the filled d bands of Au too high, so any transitions from them begin too low, in a true metal by some tenths of an eV.", "The lowest plasmon is taken as the first energy at which ε₁ rises through zero with an ε₂ under 2, or under 5 if that zero is sharp."], "values": {"unscreened_plasma_energy_of_free_electrons_eV": 7.18, "least_unscreened_plasma_energy_over_polarisations_eV": 6.2, "polarisation_of_plasmon_and_onset": "in the direction in which the crystal conducts best", "lowest_plasmon_eV": null, "interband_onset_eV": null, "reflectance_percent": {"450 nm": 65, "550 nm": 79, "633 nm": 82, "650 nm": 83}, "permittivity_at_633_nm": {"ε1": -21, "ε2": 11}, "interband_ε2": {"0.5 eV": 89, "0.75 eV": 53, "1 eV": 38, "1.25 eV": 29, "1.5 eV": 21, "2 eV": 10, "3 eV": 6.8, "5 eV": 4.5}, "plasmonic_quality_−ε1/ε2_at_633_nm": 1.9, "colour_CIELAB": {"L*": 91, "a*": -1, "b*": 10, "C*": 10}, "sunlight_absorbed_by_an_opaque_piece_percent": 20, "daylight_through_a_10_nm_film_percent": 33, "width_of_hyperbolic_range_eV": 0.0, "absorption_of_a_small_sphere_in_water_um2_per_um3": {"400 to 700 nm": 21, "700 to 1350 nm": 2.2}, "mean_interband_ε2_from_800_to_2500_nm": 42}, "structure": {"cell": {"a": 4.828, "b": 4.727, "c": 7.706, "beta": 108.25}, "sites": [["Mg", "2e", 0.1989, 0.25, 0.2986], ["Au", "2e", 0.6045, 0.25, 0.1109], ["Au", "2e", 0.7913, 0.25, 0.4985], ["Au", "2e", 0.9927, 0.25, 0.8869], ["Zn", "2e", 0.4048, 0.25, 0.7133]], "relaxed_in": "r²SCAN", "starting_structure": "a calculated one from the Alexandria database"}, "ground_state": {"method": "r²SCAN", "program": "dft", "energy_above_hull_meV_per_atom": 12, "magnetic_order": "none"}, "notes_on_the_results": {"notes": ["The free electrons' plasma energy is 7.18 eV (7.8 along b, 7.4 at 3° from a and 6.2 nearly perpendicular to the ab plane). The plasmon is given for light polarised in the direction in which the crystal conducts best. That polarisation's ε₁ first rises through zero at 7.42 eV, but with an ε₂ of 3.0 that is too damped to count as a plasmon. With such a loss a zero counts only if its width is under a fifth of its energy, and this one's width is more than that energy. That polarisation has no plasmon up to 22 eV.", "For light polarised in the direction in which the crystal conducts best, the ε₂ of the transitions between bands is already over 1 at 0.3 eV, the lowest energy that is looked at, so no onset is given.", "At 633 nm, depending on the polarisation, the reflectance runs from 80 to 85%, a contrast of 5 points.", "The absorption of a small sphere of it in water has no strong, clear peak between 0.5 and 5 eV, but rises to 101 μm² per μm³ by 5 eV. The sphere's plasmon needs ε₁ near −3.5 and a small ε₂.", "From 7.23 eV to 7.44 eV, ε₁ is negative for one polarisation and positive for another. But to count as hyperbolic it has to be larger in size than ε₂ in both, and no such range is 0.05 eV wide. Within that stretch it comes nearest at 7.34 eV, where ε is −0.06 + 3.1i at 20° from c and 0.05 + 3.0i nearly perpendicular to the bc plane.", "The remaining notes are on the crystal's structure and ground state.", "The crystal's relaxation began in space group P-1 with 10 atoms in the primitive cell, and ended within 0.03 Å of the higher symmetry of space group P2_1/m."]}, "run_times": {"this_property": ["r²SCAN single point with independent-particle optics (10 atoms, 378 k-points, 189-point k-mesh for the optics, 132 bands, k·p interpolation between the k-points): 88 s on 16 vCPUs (AMD EPYC)."]}}